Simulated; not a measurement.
{"formula": "CoV2O6", "space_group": "P-1", "property": "orbital make-up of the electronic states", "method": {"name": "r²SCAN+U (U = 2.3 eV on Co and 1 eV on V), with Löwdin's projections of the states", "program": "our DFT code", "known_error": "In our tests on eleven compounds of Cr to Ni, VASP's U, which acts on other orbitals than our DFT code's, gave the d states 1 to 9 points more of the valence edge, in one made the lowest empty state another band's, and moved the d states' centre up by up to 0.4 eV and the anion's p down by up to 0.6 in the five where those were compared, while another choice of orbitals often changes a share by 10 to 60% of itself."}, "notes": ["Our DFT code projects the states on free atoms' orbitals, made orthogonal by Löwdin's method, and our own script averages over energy, so counts and shares are approximate.", "A shell's centre is the mean energy of the middle 80% of its filled states, over all its element's atoms, and its marks are the means around their 10% and 90% points. Its count includes its share of the bonds, so a formally empty shell has one too.", "What a shell has below the lowest energy that is counted, as in the 2s bands of N, O and F, is left out, so its count can be short.", "Energies are from the valence-band top, and states are counted down to −12 eV. A shell may have gaps between its marks, so its centre is a mean and needn't be a level. Weight in a distant band can pull a mark far out, and the centre too.", "The U lowers the filled states of the shell that it acts on and raises the empty ones, so these figures depend on its size.", "The shares of the highest filled and the lowest empty state are means over any states that are degenerate with them. Those within 0.3 eV can differ, since a flatter band nearby can outweigh that state.", "The rest of the states lies in shells that aren't named, such as most elements' outer s, or in no orbital, as between the atoms. Most metals' empty p shells aren't projected on, so their neighbours' counts and shares take in part of that weight.", "The remaining notes are on the crystal's structure and ground state.", "In our tests on oxides, the gap in r²SCAN with a U missed measured ones by 0.5 eV on average, and was about as often too wide as too narrow.", "r²SCAN+U can choose the wrong magnetic order, or give one to a crystal that really has none."], "caution": "The crystal's structure or ground state is in some doubt; see the notes after the results.", "values": {"filled_shells": {"Co 3d": {"electrons_per_atom": 7.1, "centre_eV": -2.68, "lower_mark_eV": -5.5, "upper_mark_eV": -0.4}, "V 3d": {"electrons_per_atom": 2.9, "centre_eV": -4.02, "lower_mark_eV": -5.6, "upper_mark_eV": -1.7}, "O 2p": {"electrons_per_atom": 4.8, "centre_eV": -3.3, "lower_mark_eV": -5.5, "upper_mark_eV": -1.2}}, "shares_within_0.3_eV_of_the_valence_band_top_percent": {"Co 3d": 62, "O 2p": 31, "V 3d": 6, "the rest": 1}, "shares_within_0.3_eV_of_the_conduction_band_bottom_percent": {"V 3d": 75, "O 2p": 17, "Co 3d": 4, "the rest": 4}, "shares_of_the_highest_filled_state_percent": {"Co 3d": 74, "O 2p": 23, "V 3d": 2, "the rest": 1}, "shares_of_the_lowest_empty_state_percent": {"V 3d": 80, "O 2p": 15, "Co 3d": 1, "the rest": 4}, "other_spins_edge_below_the_valence_band_top_eV": 0.21, "other_spins_edge_above_the_conduction_band_bottom_eV": 0.08, "top_and_bottom_have_opposite_spins": true}, "structure": {"cell": {"a": 4.799, "b": 7.198, "c": 8.866, "alpha": 102.11, "beta": 90.15, "gamma": 93.88}, "sites": [["Co", "1a", 0, 0, 0], ["Co", "2i", 0.0137, 0.0143, 0.6671], ["V", "2i", 0.1196, 0.5823, 0.7632], ["V", "2i", 0.4545, 0.7121, 0.1066], ["V", "2i", 0.4583, 0.7122, 0.4687], ["O", "2i", 0.1076, 0.8211, 0.8009], ["O", "2i", 0.172, 0.8446, 0.1405], ["O", "2i", 0.173, 0.8438, 0.48], ["O", "2i", 0.2029, 0.5237, 0.2536], ["O", "2i", 0.2981, 0.5252, 0.5858], ["O", "2i", 0.2976, 0.5273, 0.9224], ["O", "2i", 0.3412, 0.1686, 0.3936], ["O", "2i", 0.3443, 0.1676, 0.9897], ["O", "2i", 0.3654, 0.2171, 0.7011]], "relaxed_in": "r²SCAN+U (U = 2.3 eV on Co and 1 eV on V)", "starting_structure": "a measured one from the Crystallography Open Database"}, "ground_state": {"method": "r²SCAN+U", "program": "our DFT code", "energy_above_hull_meV_per_atom": 0, "magnetic_order": "ferromagnetic", "kind_of_order_is_decided_in_this_method": false}, "notes_on_the_results": {"notes": ["The remaining notes are on the crystal's structure and ground state.", "The magnetic order is undecided, since the lowest states are too close to rank with confidence.", "The electrons with a U may settle in several states, and this is the lowest that a search found in this cell."]}, "run_times": {"this_property": ["Our DFT code, r²SCAN+U single point with density of states (27 atoms, 72 k-points, 672-point k-mesh for the density of states, spin-polarised): 3.2 min on 16 vCPUs (AMD EPYC)."]}}